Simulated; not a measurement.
{"formula": "Ni3OF5", "space_group": "P1", "property": "electric field gradients and quadrupole couplings", "method": {"name": "r²SCAN+U (U = 2.4 eV on Ni)", "program": "our DFT code", "known_error": "In our tests on 74 crystals, none a known magnet or with a U, 83 quadrupole couplings lay typically 10% from the measured ones, but small ones can be far off, and in four salts with nearly degenerate d orbitals Fe's Mössbauer splittings were mostly 1.6 to 3 times too large."}, "notes": ["The gradients are for atoms at rest. Vzz is the tensor's principal value of largest size. A coupling is the size of eQVzz/h, for the isotope's tabulated quadrupole moment Q (Stone, IAEA, INDC(NDS)-0833, 2021). A site's number counts its element's sites in the structure's order.", "The gradients are those of the magnetic state, whose order, uneven filling of the orbitals or slight distortion can give a site a gradient or an asymmetry that the structure's symmetry forbids. Where it makes a site's atoms differ, the largest is given. An NQR line leaves out the hyperfine field of that order, which would split it.", "The remaining notes are on the crystal's structure and ground state.", "In our tests on five chlorides and bromides, the gap in r²SCAN with a U was up to 1.5 eV too narrow. We have tested no fluoride, whose gap may be several eV too narrow.", "r²SCAN+U can choose the wrong magnetic order, or give one to a crystal that really has none."], "caution": "Some of these results are doubtful; see the notes after them.", "structure": {"cell": {"a": 4.655, "b": 5.566, "c": 7.68, "alpha": 86, "beta": 89.26, "gamma": 89}, "sites": [["Ni", "1a", 0, 0, 0], ["Ni", "1a", 0.0011, 0.3317, 0.6643], ["Ni", "1a", 0.4774, 0.8465, 0.6736], ["Ni", "1a", 0.4844, 0.1716, 0.341], ["Ni", "1a", 0.487, 0.5123, 0.9988], ["Ni", "1a", 0.989, 0.6713, 0.3352], ["O", "1a", 0.2939, 0.1366, 0.5672], ["O", "1a", 0.2946, 0.8024, 0.9018], ["F", "1a", 0.1862, 0.9709, 0.2356], ["F", "1a", 0.1873, 0.3049, 0.9015], ["F", "1a", 0.1893, 0.6363, 0.5669], ["F", "1a", 0.294, 0.4707, 0.2336], ["F", "1a", 0.6854, 0.2057, 0.1024], ["F", "1a", 0.6885, 0.8721, 0.4397], ["F", "1a", 0.6934, 0.5391, 0.7649], ["F", "1a", 0.792, 0.0411, 0.7706], ["F", "1a", 0.7925, 0.7068, 0.1028], ["F", "1a", 0.794, 0.372, 0.4345]], "relaxed_in": "r²SCAN+U (U = 2.4 eV on Ni)", "starting_structure": "a calculated one from the Alexandria database"}, "values": {"sites": {"Ni1": {"Vzz_1e21_V_per_m2": -3.94, "asymmetry": 0.73, "isotope": "61Ni", "quadrupole_coupling_size_MHz": 15.4, "highest_NQR_line_MHz": 8.37}, "Ni2": {"Vzz_1e21_V_per_m2": -4.79, "asymmetry": 0.67, "isotope": "61Ni", "quadrupole_coupling_size_MHz": 18.8, "highest_NQR_line_MHz": 10.1}, "Ni3": {"Vzz_1e21_V_per_m2": 6.54, "asymmetry": 0.12, "isotope": "61Ni", "quadrupole_coupling_size_MHz": 25.6, "highest_NQR_line_MHz": 12.8}, "Ni4": {"Vzz_1e21_V_per_m2": 3.09, "asymmetry": 0.51, "isotope": "61Ni", "quadrupole_coupling_size_MHz": 12.1, "highest_NQR_line_MHz": 6.31}, "Ni5": {"Vzz_1e21_V_per_m2": 3.08, "asymmetry": 0.66, "isotope": "61Ni", "quadrupole_coupling_size_MHz": 12.1, "highest_NQR_line_MHz": 6.46}, "Ni6": {"Vzz_1e21_V_per_m2": -1.94, "asymmetry": 0.07, "isotope": "61Ni", "quadrupole_coupling_size_MHz": 7.61, "highest_NQR_line_MHz": 3.81}, "O1": {"Vzz_1e21_V_per_m2": 16.9, "asymmetry": 0.12, "Vzz_axis": "at 90° to its shortest bond (to Ni)", "isotope": "17O", "quadrupole_coupling_size_MHz": 10.4, "highest_NQR_line_MHz": 3.12}, "O2": {"Vzz_1e21_V_per_m2": 17.0, "asymmetry": 0.14, "Vzz_axis": "at 90° to its shortest bond (to Ni)", "isotope": "17O", "quadrupole_coupling_size_MHz": 10.5, "highest_NQR_line_MHz": 3.14}, "F1": {"Vzz_1e21_V_per_m2": -9.67, "asymmetry": 0.48}, "F2": {"Vzz_1e21_V_per_m2": -9.75, "asymmetry": 0.45}, "F3": {"Vzz_1e21_V_per_m2": -9.8, "asymmetry": 0.5}, "F4": {"Vzz_1e21_V_per_m2": -9.29, "asymmetry": 0.3}, "F5": {"Vzz_1e21_V_per_m2": -8.59, "asymmetry": 0.38}, "F6": {"Vzz_1e21_V_per_m2": -8.76, "asymmetry": 0.45}, "F7": {"Vzz_1e21_V_per_m2": -8.37, "asymmetry": 0.56}, "F8": {"Vzz_1e21_V_per_m2": -9.83, "asymmetry": 0.47}, "F9": {"Vzz_1e21_V_per_m2": -9.66, "asymmetry": 0.48}, "F10": {"Vzz_1e21_V_per_m2": -9.73, "asymmetry": 0.48}}}, "ground_state": {"method": "r²SCAN+U", "program": "our DFT code", "energy_above_hull_meV_per_atom": 69, "magnetic_order": "antiferromagnetic"}, "notes_on_the_results": {"notes": ["By Löwdin's projections, O1's p orbital along the axis of Vzz holds 1.23 electrons, and the two across it 1.80 each on average; O2's p orbital along the axis of Vzz holds 1.23 electrons, and the two across it 1.80 each on average. These counts move charge from anions to cations, so they compare only between sites with like neighbours, and to about 0.03 electron. In our tests such counts followed large changes of a gradient, but not always those of about 10%.", "The gradient at Ni1, Ni2, Ni3, Ni4, Ni5 and Ni6 is less sure than the known error says. In our repeats of gradients over 0.3 × 10²¹ V/m² that passed our other checks, our DFT code's and VASP's sizes differed by over a quarter at 17 of 48 sites of Ni and 12 of 44 of Ir, against 4% of all others.", "The remaining notes are on the crystal's structure and ground state.", "A non-collinear magnetic order, of which none was calculated, is likely to be lower."]}, "run_times": {"this_property": ["Our DFT code, r²SCAN+U single point with electric field gradients (36 atoms, 96 k-points, spin-polarised): 3.5 min on 16 vCPUs (Intel Xeon).", "Our DFT code, r²SCAN+U single point (36 atoms, 96 k-points, spin-polarised): 3.9 min on 16 vCPUs (Intel Xeon).", "Together these used 2.0 vCPU-hours."]}}